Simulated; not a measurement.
{"material": "amorphous Hf₀.₉Zn₀.₁O₁.₆₃N₀.₁₈ on GaN", "family": "amorphous insulators on GaN and silicon carbide", "design": {"channel": "GaN", "host": "Hf", "guest": "Zn", "share": 0.1, "nitrogen": 0.1}, "what": "one cell of amorphous Hf₀.₉Zn₀.₁O₁.₆₃N₀.₁₈", "formula": "Hf33Zn4N6O61", "method": "Quenched from the melt with the learned potential PET-MAD, which also gave the vibrations, and relaxed with its cell in r²SCAN (our DFT code). The gap with vibrations is from one snapshot, so its difference from the gap at rest is noisy. A gap is at Γ. It passes over one filled level for every 20 anions, and up to as many empty ones that are spread over fewer than ten atoms. The optical permittivity is from r²SCAN in VASP.", "check_against_measurements": {"summary": "Barriers for holes were compared with 18 photoemission values from three groups, mostly of simple oxides on GaN. A change of insulator within one group's values was 0.63 eV off, against 1.03 eV for predicting no change, but among the metal oxides alone it was hardly better than predicting no change. Barriers for electrons failed the same check (1.6 eV off, no better than no change), and oxynitrides, the interface's own dipole and the other properties are unchecked.", "properties": {"barrier for holes": {"bar": "missed, with an error in a change of 0.63 eV, where 0.5 was allowed and predicting no change gives 1.03", "least_change_taken_as_resolved": "0.65 eV"}}, "failed": {"barrier for electrons": "an error in a change of 1.63 eV, against a bar of 0.50 and 1.60 for predicting no change"}}, "known_limit": "Against 12 measured cases on GaN and SiC, ten of this method's conduction edges were within about 0.8 eV, as often high as low. MgO's was about 3 eV too low, and that of an oxide of Al and Ti 1.5 eV too high. So a change in the barrier for electrons between insulators was no better than predicting none.", "caveats": ["By our own rule, a cell is partly crystallised if its cations' strongest Bragg peak is over half a perfect crystal's. Glassy ones have 0.15 to 0.4 of it, and some lie between.", "The hybrid's gaps of these glasses can miss those of real films by about 2 eV either way. Silica's is 9.9 eV against a measured 8.9 (Afanas'ev and Stesmans, 2000), and MgO's barriers on GaN are 2.3 eV for holes and 0.1 for electrons, against a measured 1.2 and 2.8 (Supardan and colleagues, 2019)."], "quench_ps": 13.8, "partly_crystallised": false, "density_g_cm3": 8.949, "optical_permittivity_zz": 4.453, "gap_ev": {"r2scan": 3.937, "hse06": 4.877, "dielectric_dependent_pbe0": 5.411, "dielectric_dependent_pbe0_with_vibrations": 5.254}, "cations": {"Hf": {"anions_around": 6.152, "median_bond_angstrom": 2.109}, "Zn": {"anions_around": 4.25, "median_bond_angstrom": 2.013}}, "largest_force_left_ev_angstrom": 0.041, "structure_from_learned_potential": {"lattice_angstrom": [[11.029, 0.0, 0.0], [0.0, 11.029, 0.0], [0.0, 0.0, 11.029]], "sites_fractional": [["O", 0.8743, 0.3898, 0.2465], ["Hf", 0.9448, 0.6339, 0.5602], ["Hf", 0.3831, 0.5191, 0.8468], ["O", 0.0228, 0.3367, 0.7247], ["Hf", 0.2885, 0.8255, 0.9886], ["O", 0.7621, 0.9614, 0.7024], ["O", 0.5207, 0.9395, 0.5242], ["Hf", 0.2429, 0.2384, 0.3973], ["O", 0.0186, 0.5337, 0.9204], ["O", 0.854, 0.7111, 0.0594], ["Hf", 0.5926, 0.0198, 0.677], ["O", 0.7784, 0.4919, 0.9353], ["N", 0.5016, 0.7591, 0.0432], ["O", 0.6957, 0.5268, 0.2073], ["Zn", 0.2153, 0.7385, 0.7344], ["Hf", 0.4299, 0.1503, 0.9092], ["O", 0.1048, 0.5308, 0.2184], ["O", 0.5339, 0.9683, 0.2492], ["Hf", 0.6592, 0.6394, 0.0657], ["O", 0.2821, 0.423, 0.7319], ["O", 0.6297, 0.161, 0.5652], ["Hf", 0.9855, 0.861, 0.0545], ["O", 0.082, 0.2575, 0.2951], ["O", 0.4734, 0.3189, 0.8381], ["O", 0.3951, 0.1859, 0.0798], ["O", 0.8882, 0.2164, 0.5182], ["O", 0.2808, 0.4566, 0.9982], ["O", 0.8424, 0.1651, 0.148], ["O", 0.91, 0.0132, 0.9246], ["O", 0.0179, 0.0292, 0.407], ["Hf", 0.2478, 0.0261, 0.7047], ["Hf", 0.1939, 0.9497, 0.4348], ["Hf", 0.3789, 0.065, 0.2065], ["O", 0.658, 0.7496, 0.2222], ["O", 0.7067, 0.3734, 0.6908], ["O", 0.8242, 0.6388, 0.7076], ["O", 0.6047, 0.079, 0.8629], ["Hf", 0.9306, 0.9282, 0.7379], ["O", 0.8384, 0.7031, 0.4165], ["Hf", 0.4243, 0.7525, 0.5211], ["O", 0.2683, 0.8724, 0.5963], ["O", 0.2983, 0.6204, 0.451], ["O", 0.5453, 0.8412, 0.7494], ["O", 0.6979, 0.7313, 0.8956], ["O", 0.691, 0.9644, 0.047], ["Hf", 0.8818, 0.6491, 0.8925], ["Hf", 0.3873, 0.4687, 0.14], ["O", 0.9741, 0.7999, 0.8608], ["Zn", 0.3901, 0.2838, 0.6735], ["Hf", 0.0134, 0.4232, 0.3437], ["Hf", 0.1901, 0.6669, 0.3118], ["O", 0.3211, 0.382, 0.2928], ["Hf", 0.5767, 0.882, 0.9321], ["Hf", 0.9063, 0.8817, 0.3982], ["N", 0.4285, 0.1623, 0.3639], ["Hf", 0.7493, 0.3284, 0.5277], ["O", 0.2961, 0.672, 0.8914], ["O", 0.5597, 0.537, 0.783], ["Hf", 0.7664, 0.121, 0.985], ["Zn", 0.1381, 0.5641, 0.0442], ["N", 0.9132, 0.919, 0.2136], ["N", 0.2092, 0.1188, 0.5431], ["O", 0.6103, 0.6954, 0.548], ["O", 0.3671, 0.3576, 0.519], ["Hf", 0.4905, 0.3385, 0.3783], ["Hf", 0.9481, 0.3685, 0.8777], ["O", 0.129, 0.3565, 0.5], ["O", 0.6263, 0.4528, 0.4441], ["Hf", 0.5921, 0.065, 0.4054], ["O", 0.0781, 0.5766, 0.439], ["O", 0.1313, 0.7502, 0.0735], ["Hf", 0.2265, 0.5091, 0.5777], ["Hf", 0.7161, 0.3307, 0.1937], ["O", 0.523, 0.5111, 0.0094], ["Hf", 0.6413, 0.6808, 0.7211], ["Hf", 0.0416, 0.2094, 0.6009], ["Hf", 0.0849, 0.1056, 0.9235], ["O", 0.2035, 0.8929, 0.8367], ["O", 0.9596, 0.8286, 0.5829], ["O", 0.3348, 0.8386, 0.3723], ["O", 0.8763, 0.4688, 0.4929], ["Hf", 0.0067, 0.0932, 0.2228], ["O", 0.0921, 0.8098, 0.367], ["O", 0.3254, 0.8963, 0.1532], ["Hf", 0.6761, 0.6202, 0.373], ["O", 0.5021, 0.6755, 0.3646], ["N", 0.0988, 0.0153, 0.0794], ["O", 0.102, 0.619, 0.6646], ["O", 0.6553, 0.2694, 0.0281], ["Hf", 0.4639, 0.7897, 0.225], ["O", 0.5314, 0.375, 0.2079], ["O", 0.3373, 0.6376, 0.1929], ["O", 0.2175, 0.0728, 0.2957], ["O", 0.806, 0.2546, 0.8607], ["Zn", 0.7365, 0.9087, 0.2055], ["O", 0.6689, 0.2409, 0.3497], ["O", 0.411, 0.9652, 0.9388], ["Hf", 0.6512, 0.3777, 0.8622], ["O", 0.2523, 0.1457, 0.8583], ["O", 0.3651, 0.6405, 0.6639], ["O", 0.4199, 0.1054, 0.7094], ["O", 0.7448, 0.9647, 0.3901], ["O", 0.0329, 0.2616, 0.9865], ["N", 0.0529, 0.0665, 0.7277]]}, "structure_after_r2scan": {"lattice_angstrom": [[10.99, 0.07, 0.016], [0.07, 10.816, -0.212], [0.016, -0.212, 11.263]], "sites_fractional": [["O", 0.8518, 0.372, 0.3173], ["Hf", 0.9471, 0.6413, 0.5652], ["Hf", 0.3811, 0.5095, 0.861], ["O", 0.0298, 0.3386, 0.7325], ["Hf", 0.2928, 0.8245, 0.9912], ["O", 0.7593, 0.9645, 0.7066], ["O", 0.5163, 0.9355, 0.5253], ["Hf", 0.2441, 0.2351, 0.3988], ["O", 0.015, 0.5392, 0.922], ["O", 0.8591, 0.722, 0.0484], ["Hf", 0.5901, 0.022, 0.6765], ["O", 0.7757, 0.4969, 0.9215], ["N", 0.4935, 0.7594, 0.0355], ["O", 0.7167, 0.5198, 0.1907], ["Zn", 0.2205, 0.7383, 0.7407], ["Hf", 0.4235, 0.1609, 0.9179], ["O", 0.0943, 0.5289, 0.2226], ["O", 0.5247, 0.964, 0.2434], ["Hf", 0.6517, 0.6287, 0.0514], ["O", 0.2873, 0.4255, 0.7303], ["O", 0.621, 0.1569, 0.5621], ["Hf", 0.9891, 0.8646, 0.0476], ["O", 0.0847, 0.2614, 0.2942], ["O", 0.4759, 0.3192, 0.8385], ["O", 0.3865, 0.2173, 0.0868], ["O", 0.8852, 0.2036, 0.534], ["O", 0.2733, 0.448, 0.998], ["O", 0.8466, 0.1744, 0.1456], ["O", 0.9138, 0.0181, 0.9227], ["O", 0.017, 0.0306, 0.4043], ["Hf", 0.2484, 0.0258, 0.7009], ["Hf", 0.1933, 0.9467, 0.4308], ["Hf", 0.3747, 0.0645, 0.1916], ["O", 0.6554, 0.7404, 0.2068], ["O", 0.702, 0.3745, 0.6779], ["O", 0.8198, 0.6551, 0.7055], ["O", 0.6, 0.0823, 0.8669], ["Hf", 0.93, 0.9318, 0.7344], ["O", 0.8427, 0.6969, 0.4118], ["Hf", 0.4259, 0.7494, 0.5163], ["O", 0.2634, 0.8729, 0.5883], ["O", 0.3103, 0.605, 0.4466], ["O", 0.5402, 0.8477, 0.7565], ["O", 0.6938, 0.7344, 0.8972], ["O", 0.6939, 0.9703, 0.0474], ["Hf", 0.8808, 0.6577, 0.8845], ["Hf", 0.3816, 0.4378, 0.1394], ["O", 0.9814, 0.8042, 0.8513], ["Zn", 0.3905, 0.2804, 0.6721], ["Hf", 0.0156, 0.4248, 0.356], ["Hf", 0.1978, 0.6578, 0.317], ["O", 0.3189, 0.3814, 0.2996], ["Hf", 0.5755, 0.8887, 0.9363], ["Hf", 0.9071, 0.8807, 0.3895], ["N", 0.4252, 0.1605, 0.353], ["Hf", 0.7589, 0.3309, 0.5149], ["O", 0.296, 0.6676, 0.8896], ["O", 0.556, 0.5411, 0.793], ["Hf", 0.7662, 0.1269, 0.9836], ["Zn", 0.1324, 0.5612, 0.0502], ["N", 0.9183, 0.9216, 0.209], ["N", 0.2116, 0.1192, 0.5425], ["O", 0.6069, 0.6909, 0.5507], ["O", 0.3686, 0.354, 0.5208], ["Hf", 0.4908, 0.3396, 0.3813], ["Hf", 0.9452, 0.373, 0.8777], ["O", 0.1266, 0.357, 0.5025], ["O", 0.6342, 0.4568, 0.4329], ["Hf", 0.5836, 0.0578, 0.4042], ["O", 0.0856, 0.5802, 0.4461], ["O", 0.1336, 0.7495, 0.061], ["Hf", 0.2331, 0.5132, 0.5803], ["Hf", 0.7188, 0.3267, 0.2023], ["O", 0.5147, 0.5026, 0.0159], ["Hf", 0.6332, 0.6825, 0.7204], ["Hf", 0.0434, 0.2105, 0.6055], ["Hf", 0.0852, 0.1122, 0.9238], ["O", 0.2279, 0.8974, 0.836], ["O", 0.9584, 0.8388, 0.5754], ["O", 0.3296, 0.8253, 0.3695], ["O", 0.8894, 0.4691, 0.5202], ["Hf", 0.0117, 0.0941, 0.2234], ["O", 0.091, 0.8051, 0.3606], ["O", 0.3151, 0.887, 0.1603], ["Hf", 0.6826, 0.6182, 0.3576], ["O", 0.5117, 0.6802, 0.3599], ["N", 0.1036, 0.0219, 0.0754], ["O", 0.1017, 0.6235, 0.6678], ["O", 0.6635, 0.2796, 0.0291], ["Hf", 0.4589, 0.7819, 0.2198], ["O", 0.5369, 0.3797, 0.217], ["O", 0.3391, 0.6202, 0.1928], ["O", 0.2177, 0.0685, 0.2936], ["O", 0.8059, 0.2513, 0.8518], ["Zn", 0.7399, 0.9007, 0.1965], ["O", 0.6619, 0.2308, 0.352], ["O", 0.4134, 0.9864, 0.9822], ["Hf", 0.6545, 0.3744, 0.8467], ["O", 0.2519, 0.1517, 0.8614], ["O", 0.3638, 0.6488, 0.6559], ["O", 0.4185, 0.1047, 0.7168], ["O", 0.738, 0.9539, 0.3779], ["O", 0.0269, 0.2707, 0.9888], ["N", 0.0579, 0.0671, 0.7291]]}, "run_times": ["r²SCAN and HSE06 on the channel's crystal in our DFT code (4 atoms): 11 s on 16 vCPUs (Intel Xeon).", "melt, quench and vibrations of the glass with PET-MAD, 6 runs (104 atoms): 1,838 to 2,711 s each on 4 vCPUs (AMD EPYC).", "r²SCAN relaxation of the glass in our DFT code, 6 runs (104 atoms): 226 to 675 s each on 16 vCPUs (AMD EPYC, Intel Xeon).", "levels of the glass in our DFT code, once with HSE06 and twice with dielectric-dependent PBE0, 6 runs (104 atoms): 447 to 1,180 s each on 16 vCPUs (AMD EPYC, Intel Xeon).", "melt and quench of the insulator on the channel with PET-MAD, 10 runs (286 atoms): 739 to 1,872 s each on 16 vCPUs (AMD EPYC, Intel Xeon).", "r²SCAN relaxation of the stack in our DFT code, 10 runs (376 atoms): 419 to 1,129 s each on 16 vCPUs (AMD EPYC, Intel Xeon)."]}